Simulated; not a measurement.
{"formula": "SrYPd2", "space_group": "P4/mmm", "property": "electric field gradients and quadrupole couplings", "method": {"name": "r²SCAN", "program": "our DFT code", "known_error": "In our tests on 74 crystals, 83 quadrupole couplings of various elements lay typically 10% from the measured ones, and within 25% four times in five, though small ones can be far off."}, "notes": ["The gradients are for atoms at rest. Vzz is the tensor's principal value of largest size. A coupling is the size of eQVzz/h, for the isotope's tabulated quadrupole moment Q (Stone, IAEA, INDC(NDS)-0833, 2021).", "The gradient at Pd is what is left of large parts that cancel. In our repeats of gradients over 0.3 × 10²¹ V/m² that passed our other checks, our DFT code's and VASP's sizes differed by over a quarter at 3 of 36 sites of Pd and 12 of 55 of Pt."], "caution": "Some of these results are doubtful; see the notes after them.", "values": {"sites": {"Sr": {"Vzz_1e21_V_per_m2": -3.39, "asymmetry": 0.0, "isotope": "87Sr", "quadrupole_coupling_size_MHz": 25.0, "highest_NQR_line_MHz": 4.17}, "Y": {"Vzz_1e21_V_per_m2": 4.21, "asymmetry": 0.0}, "Pd": {"Vzz_1e21_V_per_m2": -2.36, "asymmetry": 0.0, "Vzz_axis": "along c (towards a neighbouring Pd)", "isotope": "105Pd", "quadrupole_coupling_size_MHz": 37.6, "highest_NQR_line_MHz": 11.3}}}, "structure": {"cell": {"a": 3.582, "c": 7.335}, "sites": [["Sr", "1a", 0, 0, 0], ["Y", "1b", 0, 0, 0.5], ["Pd", "2h", 0.5, 0.5, 0.2914]], "relaxed_in": "r²SCAN", "starting_structure": "a calculated one from the Alexandria database"}, "ground_state": {"method": "r²SCAN", "program": "our DFT code", "energy_above_hull_meV_per_atom": 19, "magnetic_order": "none"}, "notes_on_the_results": {"notes": ["By Löwdin's projections, Pd's d orbitals hold 9.39 electrons, and dxy + dx²−y² − (dxz + dyz)/2 − dz² is −0.01, with z along the axis of Vzz. These counts move charge from anions to cations, so they compare only between sites with like neighbours, and to about 0.03 electron. A positive imbalance makes Vzz more positive, but uneven p orbitals, which aren't counted, often outweigh it.", "At Sr and Y, a coarser mesh of k-points may change the gradient by up to a quarter, or by 0.04 × 10²¹ V/m² where it is small."]}, "run_times": {"this_property": ["Our DFT code, r²SCAN single point with electric field gradients (4 atoms, 10,580 k-points): 14 s on 16 vCPUs (AMD EPYC).", "Our DFT code, r²SCAN single point with electric field gradients (4 atoms, 4,096 k-points): 23 s on 4 vCPUs (AMD EPYC).", "Our DFT code, r²SCAN single point (4 atoms, 2,250 k-points): 24 s on 4 vCPUs (AMD EPYC).", "Together these used 6.9 vCPU-minutes."]}}